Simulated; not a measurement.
{"formula": "Mo3Cr3Si2", "space_group": "R32", "property": "orbital make-up of the electronic states", "method": {"name": "r²SCAN, with Löwdin's projections of the states", "program": "our DFT code", "known_error": "In our tests on 61 crystals, our DFT code and VASP agreed within 0.05 eV on a centre and 1 point on a share nine times in ten, but another choice of orbitals often changes a share by 10 to 60% of itself, and typically moves a centre by 0.1 eV, or by 0.3 for an early metal's d and 0.7 for a metal's p."}, "notes": ["Our DFT code projects the states on free atoms' orbitals, made orthogonal by Löwdin's method, and our own script averages over energy, so counts and shares are approximate.", "A shell's centre is the mean energy of the middle 80% of its filled states, over all its element's atoms, and its marks are the means around their 10% and 90% points. Its count includes its share of the bonds, so a formally empty shell has one too.", "Energies are from the Fermi level, and states are counted down to −17 eV. A shell may have gaps between its marks, so its centre is a mean and needn't be a level. Weight in a distant band can pull a mark far out, and the centre too.", "Densities of states are of both spins, and are converged to about 5%, except beside narrow peaks and in dips. Those at the Fermi level are averaged over about 0.1 eV, so beside a steep edge they take in its tail.", "The rest of the states lies in shells that aren't named, such as most elements' outer s, or in no orbital, as between the atoms. Most metals' empty p shells aren't projected on, so their neighbours' counts and shares take in part of that weight.", "The remaining notes are on the crystal's structure and ground state.", "r²SCAN puts the magnetic metals Cr, Fe and Co too low in energy beside many of their compounds, so one that has been made can seem unstable, most of all where that element is among its competing phases.", "r²SCAN can give a metal moments that are too large, or that the real one lacks, and can choose the wrong order."], "values": {"filled_shells": {"Mo 4d": {"electrons_per_atom": 5.4, "centre_eV": -3.14, "lower_mark_eV": -5.8, "upper_mark_eV": -1.1}, "Cr 3d": {"electrons_per_atom": 5.2, "centre_eV": -2.38, "lower_mark_eV": -4.8, "upper_mark_eV": -0.7}, "Si 3p": {"electrons_per_atom": 2.9, "centre_eV": -4.41, "lower_mark_eV": -6.2, "upper_mark_eV": -1.7}}, "states_at_the_fermi_level_per_eV_per_atom": 0.53, "mean_states_per_eV_per_atom_in_ranges_from_the_fermi_level": {"−1.5 to 0 eV": 0.71, "−0.3 to 0 eV": 0.53, "0 to 0.3 eV": 0.58, "0 to 1.5 eV": 0.89}, "shares_at_the_fermi_level_percent": {"Cr 3d": 58, "Mo 4d": 31, "Si 3p": 5, "the rest": 6}, "states_at_the_fermi_level_per_eV_per_atom_of_its_element": {"Mo 4d": 0.44, "Cr 3d": 0.83, "Si 3p": 0.1}}, "structure": {"cell": {"a": 6.666, "c": 8.147}, "sites": [["Mo", "9d", 0.2495, 0, 0], ["Cr", "9e", 0.7489, 0, 0.5], ["Si", "6c", 0, 0, 0.2583]], "relaxed_in": "r²SCAN", "starting_structure": "a calculated one from the Materials Project"}, "ground_state": {"method": "r²SCAN", "program": "our DFT code", "energy_above_hull_meV_per_atom": 74, "magnetic_order": "ferrimagnetic"}, "notes_on_the_results": {"notes": ["Within 1.5 eV of the Fermi level the density of states, per eV and atom and averaged over about 0.1 eV, is highest (1.59) at the lower end of that range. Within 1.5 eV of the Fermi level it is lowest (0.39) at −0.80 eV."]}, "run_times": {"this_property": ["Our DFT code, r²SCAN single point with density of states, 2 runs (8 atoms, 14×14×14 k-mesh for the density of states, spin-polarised): 2.5 min (8×8×8 k-mesh) and 6.5 min (12×12×12 k-mesh) on 16 vCPUs (AMD EPYC)."]}}